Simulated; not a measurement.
{"formula": "KSH", "space_group": "P2_1/m", "property": "band gap under pressure", "method": {"name": "r²SCAN, from cells of slightly less and more volume with the shape and atoms relaxed, at 0 K", "program": "dft", "known_error": "In our tests of r²SCAN on nine mostly stiff crystals without moments, the gap's dE/d ln V was on average 1.0 eV from the measured one and its dE/dP 7 meV per GPa, though a soft crystal's error per GPa can be many times that."}, "notes": ["The remaining notes are on the crystal's structure and ground state.", "The gap in r²SCAN is typically 20 to 30% too narrow, by our tests."], "structure": {"cell": {"a": 4.363, "b": 4.921, "c": 6.588, "beta": 100.96}, "sites": [["K", "2e", 0.2351, 0.25, 0.2622], ["H", "2e", 0.5276, 0.25, 0.8962], ["S", "2e", 0.2578, 0.25, 0.7578]], "relaxed_in": "r²SCAN", "starting_structure": "a calculated one from the Materials Project"}, "values": {"gap_slope_with_pressure_meV_per_GPa": 158, "gap_slope_with_log_volume_eV": -2.49, "least_direct_gap_slope_with_log_volume_eV": -2.49, "hydrostatic_bulk_modulus_GPa": 15.8}, "ground_state": {"method": "r²SCAN", "program": "dft", "energy_above_hull_meV_per_atom": 0, "band_gap_eV": 3.88, "magnetic_order": "none"}, "notes_on_the_results": {"notes": ["With 2% less and more volume (steps of 0.02 in ln V), and the shape and atoms relaxed, the pressure changes by +0.33 and −0.30 GPa, which is a bulk modulus of 15.8 GPa. Each 1% of volume changes a by 0.41%, b by 0.23% and c by 0.31%, and the angles too.", "The r²SCAN gap changes by +50 meV when squeezed and by −49 meV when stretched, so dE/d ln V is −2.49 eV and dE/dP is 158.0 meV per GPa.", "The gap stays direct, so the least direct gap has nearly the same slope."]}, "run_times": {"this_property": ["r²SCAN relaxation in a fixed cell, 9 runs (6 atoms, 280 k-points): from 6 s (3 steps) to 10 s (2 steps) on 16 vCPUs (AMD EPYC), summing to 74 s.", "r²SCAN single point with band energies, 3 runs (6 atoms, 72 k-points): from 6 s (bands at 78 k-points) to 9 s (bands at 80 k-points) on 4 vCPUs (AMD EPYC), summing to 24 s.", "Together these used 21 vCPU-minutes."]}}